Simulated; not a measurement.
{"formula": "Ca2HoTaO6", "space_group": "P2_1/c", "property": "lattice thermal conductivity", "of": {"temperature_K": 300}, "method": {"name": "the phonons' Boltzmann equation with three-phonon, four-phonon and isotope scattering, and wave-like tunnelling between branches, on forces from r²SCAN", "program": "Our DFT code, phono3py 4.13 and FourPhonon 1.3, with our own scripts for the force constants", "known_error": "In our test of r²SCAN near 300 K on 44 crystals that are bonded in three dimensions, it lay typically 13% above single crystals' measured values and 50% above polycrystals', and one in ten was off by a factor of 2."}, "notes": ["The crystal is taken as perfectly ordered, and any mixing of its elements on one kind of site, as in a solid solution, would usually lower the conductivity, and greatly if their masses differ widely.", "The conductivity is a mean over directions, for the perfect lattice as it is at 0 K, whether or not that survives to this temperature.", "The force constants were fitted to the forces in 70 randomly displaced supercells, with Born charges found by perturbation theory in our DFT code with r²SCAN.", "The strongest bonds set the cubic forces' share, which says little of a loosely held atom.", "The carriers' medians are weighted by the heat that each mode carries, and that of the free path needn't be the product of the other two. These medians follow whichever modes still carry the heat, so more scattering can raise them.", "Branches are counted from the lowest at each wavevector.", "The phonons' mesh has 315 wavevectors, and a listed mode's share of the heat is that of all its equivalent wavevectors together. The modes nearest Γ also stand for the longer waves that the mesh misses, so their shares, and those of the lowest frequencies, depend on the mesh. The four-phonon rates are sampled at random, so the lifetime and share of a mode that is scattered mostly that way can be far off.", "Tunnelling between branches is in the conductivity, and is left out of the shares of the heat and of the medians.", "The 4f levels of Ho, which scatter phonons and hold heat in a real crystal, are left out.", "An element's sites are numbered in the order in which the structure lists them.", "Wavevectors q are in the reciprocal axes of the conventional cell.", "Our tests of these vibrations against measurement had no crystal with a partly filled 4f shell in the core.", "The values leave out spin–orbit coupling.", "The remaining notes are on the crystal's structure and ground state.", "Ho is calculated as trivalent, with its 4f electrons held in the core, so their moment and levels are left out. Its PAW file is pslibrary's, regenerated with an added f projector that was set by agreement with VASP.", "The gap in r²SCAN is usually too narrow, but the 4f levels that are left out, above all Pr's and Tb's, can really lie inside a wide gap, and make the real one narrower still.", "The ground state's values with spin–orbit coupling are our DFT code's without it, plus the changes that VASP finds in r²SCAN, since our DFT code can't add it with our PAW files that hold 4f electrons in the core."], "caution": "The crystal's structure or ground state is in some doubt; see the notes after the results.", "values": {"conductivity_W_per_m_K": 3.1, "conductivity_by_axis_W_per_m_K": {"a": 3.0, "b": 2.9, "c": 3.1}, "principal_conductivities_W_per_m_K": [2.9, 3.0, 3.3], "isotopically_pure_conductivity_W_per_m_K": 3.1, "conductivity_in_100_nm_grains_W_per_m_K": 2.4, "conductivity_by_axis_within_one_100_nm_grain_W_per_m_K": {"a": 2.4, "b": 2.3, "c": 2.4}, "frequency_below_which_heat_is_carried_in_100_nm_grains_cm-1": {"50%": 71, "90%": 281}, "percent_of_heat_by_the_lowest_three_branches_in_100_nm_grains": 60, "lattice_thermal_diffusivity_mm2_per_s": 1.2, "isochoric_heat_capacity_MJ_per_m3_K": 2.56, "heat_carriers": {"median_free_path_nm": 23, "median_speed_km_per_s": 2.9, "median_lifetime_ps": 7.1, "percent_of_heat_capacity_that_carries_half_the_heat": 0.49}, "frequency_below_which_heat_is_carried_cm-1": {"50%": 56, "90%": 234}, "percent_of_heat_by_frequency_cm-1": {"0 to 50": 37, "50 to 100": 38, "100 to 150": 10, "150 to 200": 3, "200 to 250": 3, "250 to 300": 2, "300 to 350": 2, "over 350": 5}, "percent_of_heat_by_branch": {"1": 24, "2": 23, "3": 24, "4": 2, "5": 2, "6": 1, "7 to 60": 24}, "modes_that_carry_the_most_heat": [{"branch": 3, "at": "q = (0, 1/7, 0)", "equivalent_wavevectors": 2, "frequency_cm-1": 53, "speed_km_per_s": 6.2, "lifetime_ps": 13, "percent_of_heat": 3.9}, {"branch": 3, "at": "q = (0, 0, 1/5)", "equivalent_wavevectors": 2, "frequency_cm-1": 53, "speed_km_per_s": 6.2, "lifetime_ps": 14, "percent_of_heat": 3.8}, {"branch": 3, "at": "q = (1/9, 0, 0)", "equivalent_wavevectors": 2, "frequency_cm-1": 47, "speed_km_per_s": 5.6, "lifetime_ps": 15, "percent_of_heat": 3.3}, {"branch": 3, "at": "q = (1/9, 0, −1/5)", "equivalent_wavevectors": 2, "frequency_cm-1": 46, "speed_km_per_s": 5.8, "lifetime_ps": 14, "percent_of_heat": 3.2}, {"branch": 3, "at": "q = (1/9, 1/7, −1/5)", "equivalent_wavevectors": 4, "frequency_cm-1": 69, "speed_km_per_s": 5.6, "lifetime_ps": 7.1, "percent_of_heat": 2.8}, {"branch": 1, "at": "q = (1/9, 0, 0)", "equivalent_wavevectors": 2, "frequency_cm-1": 28, "speed_km_per_s": 3.5, "lifetime_ps": 32, "percent_of_heat": 2.8}, {"branch": 2, "at": "q = (1/9, 0, −1/5)", "equivalent_wavevectors": 2, "frequency_cm-1": 28, "speed_km_per_s": 3.5, "lifetime_ps": 32, "percent_of_heat": 2.7}, {"branch": 1, "at": "q = (0, 1/7, 0)", "equivalent_wavevectors": 2, "frequency_cm-1": 28, "speed_km_per_s": 3.3, "lifetime_ps": 27, "percent_of_heat": 2.4}], "heat_capacity_weighted_anharmonic_linewidth_percent_of_frequency": 3.2, "cubic_forces_at_classical_thermal_displacements_percent_of_harmonic": 16, "four_phonon_percent_of_heat_carrying_phonons_scattering": 16, "tunnelling_percent_of_conductivity": 18}, "structure": {"cell": {"a": 5.575, "b": 5.8, "c": 9.77, "beta": 124.72}, "sites": [["Ca", "4e", 0.2617, 0.0538, 0.7469], ["Ho", "2a", 0, 0, 0], ["Ta", "2d", 0.5, 0, 0.5], ["O", "4e", 0.1541, 0.0468, 0.2659], ["O", "4e", 0.2649, 0.6847, 0.0544], ["O", "4e", 0.3849, 0.2145, 0.0646]], "relaxed_in": "r²SCAN", "starting_structure": "a calculated one from the Materials Project"}, "ground_state": {"method": "r²SCAN", "program": "our DFT code", "energy_above_hull_meV_per_atom": 0, "magnetic_order_without_4f_moments": "none"}, "notes_on_the_results": {"notes": ["The direction of the lowest principal value lies along b.", "The conductivity would be 18% higher without four-phonon scattering, and unchanged in the relaxation-time approximation.", "Our own correction for the longest sound waves, which phono3py's mesh samples poorly, gives 15% of the conductivity.", "The grains' walls are taken to scatter every phonon. The conductivity in grains includes 0.55 W/(m K) of tunnelling, which was calculated again with the walls' scattering added to the modes' widths. The values by axis within one grain include tunnelling.", "Tunnelling isn't calculated again for the mean values without four-phonon scattering and with one isotope of each element, but is held at 0.55 W/(m K).", "By the fitted force constants, the lowest optical mode at Γ is 79 cm⁻¹, with 35% of its kinetic energy on O (20% on O2 and 13% on O3), 32% on Ho and 24% on Ta; and the lowest mode of the waves that double the cell, at q = (1/2, 1/2, 1/2), is 58 cm⁻¹, with 29% of its kinetic energy on Ca, 27% on O (12% on O2 and 12% on O3), 25% on Ho and 19% on Ta. A mode can be low because its atoms are heavy, so these shares needn't show which atom is held most loosely.", "A separate calculation of its harmonic spectrum, by frozen waves, found no imaginary mode at its own wavevectors.", "The remaining notes are on the crystal's structure and ground state.", "Learned potentials relaxed some other structures of this formula and put them higher, and DFT didn't calculate them, so one may still be lower."]}, "run_times": {"this_property": ["Drawing of randomly displaced supercells: 2 s on 4 vCPUs (AMD EPYC).", "Our DFT code, r²SCAN single point, 74 runs: from 9 s (60 atoms, 2×2×2 k-mesh) to 26 s (100 atoms, 2×2×2 k-mesh) on 16 vCPUs (AMD EPYC), summing to 18 min.", "Our DFT code, r²SCAN DFPT permittivity and Born charges with their ground state (20 atoms, 36 k-points, 144-point k-mesh for the field's response in a reduced basis): 2.6 min on 16 vCPUs (AMD EPYC).", "phono3py and FourPhonon, phonon Boltzmann transport with three-phonon scattering and randomly sampled four-phonon processes, after a fit of force constants to given forces (20 atoms, 315 three-phonon q-points): 5.3 min on 16 vCPUs (AMD EPYC).", "Together these used 6.9 vCPU-hours."]}}